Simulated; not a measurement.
{"formula": "Ba2In3Sn", "space_group": "Cm", "property": "surface energy and work function", "of": {"face": "(1 0 0)", "terminations": ["Ba, with In at 0.87 Å beneath it as cut", "Ba, with In at 0.95 Å beneath it as cut"]}, "method": {"name": "r²SCAN on a slab", "program": "dft", "known_error": "In our r²SCAN tests, work functions were 0.2 eV too low on average and up to 0.7 (37 faces of 16 crystals), and five elements' mean surface energies within 21% of measurement; compounds' are untested."}, "notes": ["The surface stress is rough: in our test on one face of a metal, it went from 0.8 to 1.9 N/m with the mesh and the thickness.", "The cut breaks 21.9 Ba–In (3.58 to 4.12 Å), 7.3 Ba–Sn (3.63 to 4.13 Å), 2.4 Ba–Ba (4.02 Å) and 2.4 In–In (3.10 Å) bonds per nm², for the two new faces together.", "The slab's two sides differ, so its energy and stress are their means, and any pair of numbers is in the order of the terminations.", "The slab is bare and stoichiometric. A learned potential (PET-OMat) chose its cut and starting positions, from which r²SCAN relaxed it, with its middle held. A reconstruction may have been missed, and no other thickness was tried.", "The values leave out spin–orbit coupling."], "values": {"mean_surface_energy_J_per_m2": 0.55, "work_function_eV": [2.42, 2.38], "mean_tensile_surface_stress_averaged_over_directions_N_per_m": 0.3, "outer_atoms_move_out_from_slab_middle_A": [{"Ba": -0.19}, {"Ba": -0.21}]}, "structure": {"cell": {"a": 12.363, "b": 4.962, "c": 8.301, "beta": 128.23}, "sites": [["Ba", "2a", 0, 0, 0], ["Ba", "2a", 0.113, 0, 0.6381], ["In", "2a", 0.3733, 0, 0.575], ["In", "2a", 0.41, 0, 0.2499], ["In", "2a", 0.7105, 0, 0.3999], ["Sn", "2a", 0.7371, 0, 0.0593]], "relaxed_in": "r²SCAN", "starting_structure": "a calculated one from the Alexandria database", "slab": {"atoms": 24, "thickness_A": 19.4, "surface_cell": {"a": 4.96, "b": 8.3, "gamma": 90.0}}}, "ground_state": {"method": "r²SCAN", "program": "dft", "energy_above_hull_meV_per_atom": 43, "magnetic_order": "none"}, "notes_on_the_results": {"notes": ["Another cut of this face gives 0.59 J/m², as the mean of its two sides."]}, "run_times": {"this_property": ["The learned potential PET-OMat, first guess at the structure, which DFT may not use (6 atoms): 8 s on 4 vCPUs (AMD EPYC).", "The learned potential PET-OMat, screening and relaxations of candidate slabs, 3 runs (at most 112 atoms): from 37 s (1 face) to 3.9 min (15 faces) on 16 vCPUs (AMD EPYC), summing to 5.2 min.", "r²SCAN relaxation in a fixed cell, 4 runs (cell with vacuum): from 52 s (18 atoms, 64 k-points, 5 steps) to 3.8 min (48 atoms, 24 k-points, 7 steps) on 16 vCPUs (Intel Xeon), summing to 8.3 min.", "r²SCAN single point, 8 runs: from 23 s (18 atoms, 121 k-points, cell with vacuum) to 1.7 min (48 atoms, 44 k-points, cell with vacuum) on 16 vCPUs, summing to 7.4 min.", "Together these used 5.6 vCPU-hours.", "These runs were for 4 cuts of its faces together."]}}